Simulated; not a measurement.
{"formula": "CuIrAsO6", "space_group": "P-31c", "property": "relaxed structure and formation energy", "method": {"name": "r²SCAN", "program": "our DFT code", "known_error": "On oxides and halides in our tests, it missed measured formation enthalpies by 0.07 eV per atom and volumes by 1% on average. Its competing phases and elements may have used any of our builds. Put on one zero, their energies agreed within 0.13 meV per atom in nine of ten, but about one magnetic run in fifty ended in another state."}, "notes": ["A learned potential took the relaxation's first steps, and DFT finished it. No distortion of lower symmetry was looked for, except any that an order of spins or orbitals brings, so the crystal may be unstable against one.", "The values with spin–orbit coupling rest on a further run, with no atom moved and the spins started along c. All the others leave it out. In our tests on six compounds, our DFT code and VASP differed by 0.01 eV per atom on average in the coupling's effect on the formation energy.", "The hull is built from a list of measured and predicted phases of these elements, in the same method. Most of those were relaxed by a learned potential and then loosely by DFT, which in a few left the potential's cell as it was.", "In our tests the cohesive energies of 22 transition metals missed by 0.4 eV per atom on average, and a compound carries its elements' errors in proportion.", "The states at the Fermi level are averaged over about 0.1 eV.", "The formation energy is relative to fcc Cu, fcc Ir, black As (not its usual form) and O₂ molecules.", "Our list of phases has no other structure of this formula, so none was compared.", "r²SCAN binds monovalent Cu in oxides too weakly against divalent Cu and the metal, by about 0.1 eV for each Cu atom in our test against measurement. So it makes Cu₂O unstable against CuO and Cu, though the real one is stable.", "Without a U, r²SCAN can turn an insulating oxide or halide with moments into a metal.", "The magnetic orders were compared without spin–orbit coupling, which is strong on Ir, and can change which is lowest.", "r²SCAN can give a metal moments that are too large, or that the real one lacks, and can choose the wrong order."], "caution": "Some of these results are doubtful; see the notes after them.", "structure": {"cell": {"a": 4.966, "c": 8.647}, "sites": [["Cu", "2b", 0, 0, 0], ["Ir", "2c", "1/3", "2/3", 0.25], ["As", "2d", "2/3", "1/3", 0.25], ["O", "12i", 0.0164, 0.3613, 0.6328]], "relaxed_in": "r²SCAN", "before_relaxation": {"source": "a calculated one from the Alexandria database", "space_group": "P-31c", "cell": {"a": 5.04, "c": 8.827}, "sites": [["Cu", "2b", 0, 0, 0], ["Ir", "2c", "1/3", "2/3", 0.25], ["As", "2d", "2/3", "1/3", 0.25], ["O", "12i", 0.0113, 0.3636, 0.632]]}}, "values": {"formation_energy_eV_per_atom": -0.914, "energy_above_hull_meV_per_atom": 84, "cohesive_energy_eV_per_atom": 4.35, "band_gap_eV": 0.0, "states_at_fermi_level_per_eV_per_atom": 0.3, "unenhanced_sommerfeld_coefficient_mJ_per_K2_per_mol_of_atoms": 0.71, "density_g_per_cm3": 7.67, "volume_Å3_per_atom": 10.26, "magnetic_order": "ferromagnetic", "kind_of_order_is_decided_in_this_method": true, "net_moment_μB_per_formula_unit": 3.0, "formation_energy_with_spin_orbit_eV_per_atom": -0.926, "band_gap_with_spin_orbit_eV": 0.0, "states_at_fermi_level_with_spin_orbit_per_eV_per_atom": 0.41, "dimensions_of_bonding": 3, "is_polar": false, "nearest_neighbours_Å": {"As–O": 1.85, "Ir–O": 1.95, "Cu–O": 2.1}, "neighbours": {"Cu": "6 O at 2.10 Å [CuO₆ octahedron]", "Ir": "6 O at 1.95 Å [IrO₆ octahedron, angles 79 to 96°]", "As": "6 O at 1.85 Å [AsO₆ octahedron, angles 85 to 93°]", "O": "1 As at 1.85 Å, 1 Ir at 1.95 Å and 1 Cu at 2.10 Å"}, "shortest_distances_of_other_pairs_Å": {"Cu–Ir": 3.59}, "lowest_mixture_of_other_formulas": [{"formula": "CuAs2O6", "space_group": "C2/m", "share_of_atoms": 0.5, "formation_energy_eV_per_atom": -1.157, "structure_is_from": "Alexandria"}, {"formula": "CuIr2O6", "space_group": "P4_2/mnm", "share_of_atoms": 0.5, "formation_energy_eV_per_atom": -0.84, "structure_is_by_analogy": true}], "energy_above_that_mixture_meV_per_atom": 84}, "notes_on_the_results": {"notes": ["Through its 6 O, Cu shares corners with 6 Ir and 6 As. Through its 6 O, Ir shares edges with 3 As, and corners with 6 Cu. Through its 6 O, As shares edges with 3 Ir, and corners with 6 Cu.", "The Cu and Ir ions lie on a symmetry axis and, by a rough count from the net moment, may have their d level partly filled, and no run started from a Jahn–Teller distortion that alternates from ion to ion. So r²SCAN could have missed a gap that needs such a distortion, or an order of the orbitals or charges."]}, "run_times": {"relaxation_and_ground_state": ["The learned potential PET-MAD, first guess at the structure, which DFT may not use (18 atoms): 19 s on 4 vCPUs (AMD EPYC).", "Our DFT code, r²SCAN single point, 6 runs (18 atoms): from 10 s (196 k-points, light settings) to 26 s (196 k-points, spin-polarised, light settings) on 4 vCPUs (AMD EPYC), summing to 1.9 min.", "Our DFT code, r²SCAN single point, 9 runs (spin-polarised): from 11 s (18 atoms, 196 k-points, light settings) to 60 s (36 atoms, 300 k-points) on 16 vCPUs (AMD EPYC), summing to 4.2 min.", "Our DFT code, r²SCAN relaxation, 3 runs (spin-polarised): from 34 s (18 atoms, 320 k-points, 7 steps) to 89 s (36 atoms, 108 k-points, 9 steps) on 16 vCPUs (AMD EPYC), summing to 2.6 min.", "Our DFT code, r²SCAN single point, 2 runs (36 atoms, spin-polarised): 9 s (24 k-points) and 77 s (224 k-points) on 16 vCPUs (AMD EPYC).", "Our DFT code, r²SCAN relaxation (36 atoms, 108 k-points, spin-polarised, 9 steps): 2.1 min on 16 vCPUs (AMD EPYC).", "Our DFT code, r²SCAN single point with band energies, 2 runs (18 atoms, 600 k-points, spin-polarised): 20 s (bands at 15 k-points) and 31 s (bands at 151 k-points) on 16 vCPUs (AMD EPYC).", "Our DFT code, r²SCAN single point with density of states (18 atoms, 144 k-points, 1,152-point k-mesh for the density of states, spin-polarised): 21 s on 16 vCPUs (AMD EPYC).", "Our DFT code, r²SCAN+SOC single point with density of states (18 atoms, 144 k-points, 1,152-point k-mesh for the density of states): 2.9 min on 16 vCPUs (AMD EPYC).", "Together these used 4.0 vCPU-hours."]}}